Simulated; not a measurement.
{"formula": "Sr2B2O5", "space_group": "P2_1/c", "property": "surface energy and band edges", "of": {"face": "(0 0 1)", "termination": "O, with O at 0.79 Å and B at 0.93 Å beneath it as cut"}, "method": {"name": "r²SCAN on a slab, with HSE06 for the band edges that are marked so", "program": "dft", "known_error": "In our tests on ten faces, ionisation energies were on average 0.4 eV off in HSE06 and 0.8 in r²SCAN, and up to 1.1 and 1.7 too low (MgO), and seven faces' affinities 0.3 and 0.4 eV off on average, and up to 0.9 and 1.2; the surface energy is untested."}, "notes": ["The band edges are the crystal's own, and leave out the face's states in the gap.", "The cut parts a slightly buckled plane of atoms, and a face that ends in the whole plane can have very different values.", "The cut breaks 9.6 Sr–O (2.56 to 3.02 Å) and 4.8 B–O (1.42 Å) bonds per nm², for the two new faces together.", "The slab is bare and stoichiometric. A learned potential (PET-OMat) chose its cut and starting positions, from which r²SCAN relaxed it, with its middle held. A reconstruction may have been missed.", "The remaining notes are on the crystal's structure and ground state.", "The gap in r²SCAN is typically 20 to 30% too narrow, by our tests."], "caution": "Some of these results are doubtful; see the notes after them.", "structure": {"cell": {"a": 7.768, "b": 5.337, "c": 11.877, "beta": 92.86}, "sites": [["Sr", "4e", 0.1186, 0.0459, 0.368], ["Sr", "4e", 0.376, 0.5883, 0.1604], ["B", "4e", 0.1602, 0.0451, 0.0837], ["B", "4e", 0.34, 0.5695, 0.4046], ["O", "4e", 0.0989, 0.5963, 0.6682], ["O", "4e", 0.1461, 0.2029, 0.5718], ["O", "4e", 0.2521, 0.6044, 0.5055], ["O", "4e", 0.3568, 0.1542, 0.8534], ["O", "4e", 0.3932, 0.7133, 0.8577]], "relaxed_in": "r²SCAN", "starting_structure": "a measured one from the Crystallography Open Database", "slab": {"atoms": 72, "thickness_A": 23.7, "surface_cell": {"a": 5.34, "b": 7.77, "gamma": 90.0}}}, "values": {"surface_energy_J_per_m2": 0.51, "ionisation_energy_eV": 5.94, "electron_affinity_eV": 0.98, "ionisation_energy_hse06_eV": 6.77, "electron_affinity_hse06_eV": 0.68, "gap_at_face_eV": 4.41, "filled_surface_states_above_valence_top_eV": 0.54, "tensile_surface_stress_averaged_over_directions_N_per_m": -0.1, "outer_atoms_move_out_from_slab_middle_A": {"O": -0.85}}, "ground_state": {"method": "r²SCAN", "program": "dft", "energy_above_hull_meV_per_atom": 3, "magnetic_order": "none"}, "notes_on_the_results": {"notes": ["Relaxing forms new B–O bonds of 1.43 Å in place of severed ones.", "It moves O atoms by up to 1.3 Å, so the values are of a face that has rearranged, and may no longer end as it was cut.", "The remaining notes are on the crystal's structure and ground state.", "Learned potentials relaxed some other structures of this formula and put them higher, and DFT didn't calculate them, so one may still be lower."]}, "run_times": {"this_property": ["The learned potential PET-OMat, first guess at the structure, which DFT may not use (36 atoms): 15 s on 4 vCPUs (AMD EPYC).", "The learned potential PET-OMat, screening and relaxations of candidate slabs, 4 runs: from 9 s (at most 128 atoms) to 23 min (at most 128 atoms, 13 faces) on 16 vCPUs, summing to 31 min.", "r²SCAN relaxation in a fixed cell, 5 runs (cell with vacuum): from 12 s (36 atoms, 9 k-points, 6 steps) to 2.8 min (216 atoms, 4 k-points, 5 steps) on 16 vCPUs (AMD EPYC), summing to 4.8 min.", "r²SCAN relaxation in a fixed cell (144 atoms, 4 k-points, cell with vacuum, 7 steps): 7 s on one H100 GPU.", "r²SCAN single point, 5 runs (36 atoms): from 22 s (32 k-points) to 47 s (36 k-points) on 4 vCPUs, summing to 2.5 min.", "r²SCAN single point, 7 runs (cell with vacuum): from 16 s (72 atoms, 6 k-points) to 2.1 min (216 atoms, 4 k-points) on 16 vCPUs (AMD EPYC), summing to 5.6 min.", "r²SCAN single point with band energies, 3 runs (cell with vacuum): from 68 s (72 atoms, 12 k-points, bands at 29 k-points) to 6.3 min (216 atoms, 4 k-points, bands at 14 k-points) on 16 vCPUs (AMD EPYC), summing to 9.1 min.", "r²SCAN single point with band energies, 2 runs (36 atoms, bands at 1 k-point): 13 s (12 k-points) and 16 s (18 k-points) on 4 vCPUs (AMD EPYC).", "HSE06 single point, 4 runs: from 19 s (36 atoms, 12 k-points) to 1.8 min (72 atoms, 6 k-points, cell with vacuum) on 16 vCPUs (AMD EPYC), summing to 4.1 min.", "Together these used 15 vCPU-hours and 7 s of an H100.", "These runs were for 3 cuts of its faces together."]}}